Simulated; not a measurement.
{"formula": "Sr2MgMoO6", "space_group": "I4/m", "property": "band gap under pressure", "method": {"name": "r²SCAN, from cells of slightly less and more volume with the shape and atoms relaxed, at 0 K", "program": "dft", "known_error": "In our tests of r²SCAN on nine mostly stiff crystals without moments, the gap's dE/d ln V was on average 1.0 eV from the measured one and its dE/dP 7 meV per GPa, though a soft crystal's error per GPa can be many times that."}, "notes": ["The remaining notes are on the crystal's structure and ground state.", "A measured crystal that otherwise matches it is reported with a distortion to a lower symmetry, which the calculated one lacks.", "The gap in r²SCAN is typically 20 to 30% too narrow, by our tests."], "caution": "Some of these results are doubtful; see the notes after them.", "values": {"gap_slope_with_pressure_meV_per_GPa": 10.0, "gap_slope_with_log_volume_eV": -1.43, "least_direct_gap_slope_with_log_volume_eV": -1.44, "hydrostatic_bulk_modulus_GPa": 143}, "structure": {"cell": {"a": 5.559, "c": 7.96}, "sites": [["Sr", "4d", 0, 0.5, 0.25], ["Mg", "2a", 0, 0, 0], ["Mo", "2b", 0, 0, 0.5], ["O", "4e", 0, 0, 0.259], ["O", "8h", 0.2238, 0.2946, 0]], "relaxed_in": "r²SCAN", "starting_structure": "a calculated one from the Materials Project"}, "ground_state": {"method": "r²SCAN", "program": "dft", "energy_above_hull_meV_per_atom": 0, "band_gap_eV": 2.57, "magnetic_order": "none"}, "notes_on_the_results": {"notes": ["With 2% less and more volume (steps of 0.02 in ln V), and the shape and atoms relaxed, the pressure changes by +2.99 and −2.72 GPa, which is a bulk modulus of 143 GPa. Each 1% of volume changes a by 0.35% and c by 0.30%.", "The r²SCAN gap changes by +29 meV when squeezed and by −28 meV when stretched, so dE/d ln V is −1.43 eV and dE/dP is 10.0 meV per GPa.", "The least direct gap changes by +29 meV when squeezed and by −28 meV when stretched, so its dE/d ln V is −1.44 eV and its dE/dP is 10.1 meV per GPa.", "Its elastic constants didn't settle whether the structure is mechanically stable, and these results are for it with its symmetry kept."]}, "run_times": {"this_property": ["r²SCAN relaxation in a fixed cell, 5 runs (10 atoms, 300 k-points): from 6 s (1 step) to 17 s (5 steps) on 16 vCPUs (AMD EPYC), summing to 54 s.", "r²SCAN single point with band energies, 3 runs (10 atoms, 4×4×4 k-mesh, bands at 37 k-points): 7 to 8 s each on 4 vCPUs (AMD EPYC), summing to 23 s.", "Together these used 16 vCPU-minutes."]}}